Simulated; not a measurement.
{"fragment": "Co(iPr-dad)2", "formula": "CoC16H32N4", "covered_by": "I*, 6 in the cell, or 3.8 a nm²", "abbreviations": {"iPr-dad": "1,4-diisopropyl-1,4-diazabutadiene, C8H16N2"}, "face": "CoSi(100)", "about": "Part of a network of reactions for the thermal atomic layer deposition of CoSi on itself. The slab was cut from the crystal at rev-vdW-DF2's lattice (a = 4.419 Å), and is 7.5 Å thick, with its lowest 50% of atoms held and Co and Si outermost. In rev-vdW-DF2 it had the lowest surface energy, by only 1 to 3%, of 29 endings of 6 low-index faces that aren't polar, each in its smallest cell, at chemical potentials midway between those of the film's equilibria with its two neighbouring solids. In rev-vdW-DF2's tests of this slab with Cl, CO and an adatom, a finer k-mesh than the energies' moved an energy of adsorption by up to 0.008 eV (0.5%), a wider cell (where the site was the same) by 0.005 eV (0.3%), and more held layers by 0.01 eV (0.7%), where the percentages are of those energies' mean size. The clean slab has no moment in rev-vdW-DF2, but r²SCAN+rVV10 has a magnetic state that is 20 meV an atom lower, which isn't used.", "method": "Plane-wave PAW DFT in our DFT code. rev-vdW-DF2 made the structures and vibrations, from starts that learned potentials proposed, and r²SCAN+rVV10, optB88-vdW and RPBE are single points on those structures. optB88-vdW is close kin to rev-vdW-DF2, so their agreement shows little. RPBE has no dispersion, so it binds large fragments too weakly, to the slab and to each other. A star marks what is adsorbed. Energies are electronic, with no zero-point energy unless they say so. PET-MAD ran with D3 dispersion. The slab is Co64Si64, with its lowest 64 atoms held, in a cell of 1.56 nm² by 32.5 Å, with a dipole correction. Its k-mesh is 2×2 shifted for structures and 2×2 shifted for energies, which are extrapolated from a Gaussian smearing of 0.2 eV. Each energy had a search for lower electronic states. rev-vdW-DF2's also tested for a magnet, and the other methods have spin only where it found one. In a bond or a structure the slab's atoms are marked (s) and the layer's (l), and z is from the slab's highest atom under the layer alone. Atoms count as bonded within 1.22 times the sum of their covalent radii plus 0.1 Å, and hollows of different stacking aren't told apart. Wavenumbers are with the slab held still, so by the reduced mass the stretch of a bond to one of its atoms is too low, by up to about half where that atom is much the lighter. The layer is held still too, so the stretch of a heavy atom's bond to one of its light atoms can be several times too low. The layer's copies are spectators, and whatever the equation names is added to them. Every structure has that same count, which stay whole on the slab but are arranged anew, and its energy is taken against the layer alone, as its own search arranged it, which needn't be the lowest way. What is added can squeeze the spectators into the rest of a small cell, which can cost more than on a wide face at this coverage. Only a metal atom that is added, bare or in a complex, may bond to spectators, and not if one of its ligands is their like. Any other bond to one counts as another species, and so as another step. Whether such a layer would form, or last at a process's temperature, isn't tested here.", "the_layer_alone_in_rev-vdW-DF2": {"copies_by_their_bonds": {"I to 1 Co and 1 Si": 6}}, "known_errors": ["Against 9 binding energies of H, O and small molecules on Ru, Rh and Ir, derived from measurements, the mean absolute error was 0.33 eV (29% of the mean size) in rev-vdW-DF2, 0.49 (43%) in r²SCAN+rVV10, 0.33 (29%) in optB88-vdW and 0.29 (25%) in RPBE. In rev-vdW-DF2, all of them were too strong. RPBE's error is mostly that of NH₃ and two alkanes, which it binds too weakly or not at all. In rev-vdW-DF2, 7 differences between them of over 0.2 eV (0.61 on average) were 25% off, and 100% had the right sign. So rev-vdW-DF2 missed our pass mark (0.2 eV and 25%, with differences under 50% off and 85% right in sign). Trends between faces are barely tested. No measured case had a halogen, a precursor or a large ligand, or was on Mo or a compound.", "In all 26 whole reactions that were checked against tabulated enthalpies (of metal halides, carbonyls and RuO₄), all four methods put the way from the gaseous precursor to the film too far uphill, by a mean 1.6 to 1.9 eV a molecule (47% to 57% of the mean size). Their spread doesn't show this error, and how it's shared among the steps is unknown.", "That check is of clean faces. Among spectators only two values were checked, water's binding among O on Ru and CO's barrier to burning among O on Rh (with 0.44 of a layer, against the measured 0.5), and the mean absolute error was 0.18 eV (20% of the mean size) in rev-vdW-DF2, 0.33 (37%) in r²SCAN+rVV10, 0.18 (21%) in optB88-vdW and 0.27 (30%) in RPBE. These are too few for a pass.", "A lower arrangement may exist. A fragment that is no step's reactant has seldom had such a start.", "Of 161 random states and tops on covered faces, a search twice as long from another seed found one lower by over 0.1 eV for 29 (18%), by 1.12 eV at most, and only a higher one for 25. It found one for 1 of the 2 that had none.", "In 14 random cases with no spin in the narrower cells, VASP's r²SCAN+rVV10 gave the saddles' heights over their two ends within 0.008 eV of this program's on average (1.0% of their mean size), and 0.04 eV at worst."], "search": "The learned potential PET-MAD relaxed 56 starts, and then 32 changes to the lowest. The starts brought the free molecule down onto the layer or into a hole in it, or took its poses from the clean face, so a lower form may lie behind a barrier. Some were set aside, as two spectators came within bonding distance (1 start). Another learned potential relaxed the lowest again. DFT relaxed 4 of the proposed structures.", "reaction": "Co(iPr-dad)2(g) → Co(iPr-dad)2*", "its_energy_eV": {"covered": {"rev-vdW-DF2": -2.33, "r²SCAN+rVV10": -2.24, "optB88-vdW": -2.69, "RPBE": 0.68, "range": "3.37 eV, 170% of their mean size (0.45 eV without RPBE)", "signs": "differ, but only by RPBE's"}, "clean": {"rev-vdW-DF2": -2.17, "r²SCAN+rVV10": -2.12, "optB88-vdW": -2.29, "RPBE": 0.75}}, "rise_from_the_clean_face_eV": {"rev-vdW-DF2": -0.17, "r²SCAN+rVV10": -0.12, "optB88-vdW": -0.4, "RPBE": -0.08, "range": "0.32 eV, 166% of their mean size (0.28 eV without RPBE)", "signs": "agree"}, "in_rev-vdW-DF2": {"bonded": "no bond to the slab; Co to a spectator's I", "bonded_on_the_clean_face": "H to 1 Co; N to 1 Si; C to 1 Co", "bonds_to_the_slab_Å": "none, and the nearest contact is 1.90 Å", "own_bonds_Å": {"C2–C6": 1.53, "C6–C8": 1.53, "Co1–N12": 1.91, "C6–N12": 1.48, "N12–C13": 1.33, "C13–C15": 1.4, "Co1–N17": 1.89, "C15–N17": 1.33, "N17–C18": 1.48, "C18–C20": 1.53, "C18–C24": 1.53, "C28–C32": 1.53, "C32–C34": 1.53, "Co1–N38": 1.9, "C32–N38": 1.48, "N38–C39": 1.31, "C39–C41": 1.43, "Co1–N43": 1.91, "C41–N43": 1.31, "N43–C44": 1.48, "C44–C46": 1.52, "C44–C50": 1.53}, "bader_charge_e": 0.61, "bader_charges_e": {"Co1": 0.96, "C2": 0.02, "C6": 0.33, "C8": 0.02, "N12": -1.06, "C13": 0.49, "C15": 0.47, "N17": -1.02, "C18": 0.34, "C20": 0.02, "C24": 0.02, "C28": 0.02, "C32": 0.34, "C34": 0.0, "N38": -1.05, "C39": 0.54, "C41": 0.53, "N43": -1.06, "C44": 0.31, "C46": 0.0, "C50": 0.02}, "work_function_eV": {"the_layer_alone": 5.19, "with_it": 3.86}, "moment_of_the_cell_μB": 0.2, "wavenumbers_cm-1": "47 53 61 65 71 74 80 86 99 103 109 117 121 128 140 153 160 173 204 210 215 227 236 241 244 252 262 263 270 275 288 297 311 320 352 360 391 398 409 418 427 448 470 479 517 527 533 574 588 613 616 685 694 755 804 822 824 849 851 856 878 883 906 907 922 924 926 926 931 934 944 999 1012 1058 1061 1083 1086 1102 1106 1107 1111 1132 1144 1145 1149 1154 1170 1223 1238 1252 1259 1281 1285 1298 1299 1308 1310 1325 1329 1346 1347 1358 1363 1364 1366 1367 1376 1380 1385 1403 1405 1425 1428 1431 1434 1434 1440 1443 1444 1446 1449 1450 1458 1479 1480 1493 1545 2599 2722 2852 2938 2940 2943 2943 2951 2952 2955 2967 2971 2993 3003 3005 3006 3009 3012 3015 3017 3019 3023 3023 3025 3027 3030 3037 3050 3073 3082 3085 3101", "to_the_nearest_spectators_Å": ["Co1–I(l) 2.63", "H40–I(l) 2.89", "H47–I(l) 2.96"], "structure_Å": "Co1 0.00 0.00 4.41; C2 -3.68 1.64 5.71; H3 -4.41 2.33 5.26; H4 -3.71 1.79 6.80; H5 -4.02 0.61 5.49; C6 -2.31 1.93 5.10; H7 -2.40 1.88 4.01; C8 -1.82 3.33 5.49; H9 -1.69 3.40 6.58; H10 -2.55 4.08 5.17; H11 -0.85 3.56 5.01; N12 -1.28 0.93 5.48; C13 -1.20 0.61 6.77; H14 -1.88 1.02 7.51; C15 -0.18 -0.29 7.10; H16 -0.05 -0.70 8.10; N17 0.62 -0.62 6.08; C18 1.59 -1.71 6.32; H19 2.25 -1.73 5.44; C20 2.46 -1.45 7.55; H21 2.89 -0.44 7.53; H22 3.29 -2.17 7.57; H23 1.90 -1.56 8.49; C24 0.89 -3.07 6.40; H25 1.63 -3.87 6.52; H26 0.20 -3.10 7.25; H27 0.31 -3.27 5.48; C28 -2.67 -3.24 4.19; H29 -2.48 -3.90 3.33; H30 -2.07 -3.59 5.04; H31 -3.74 -3.36 4.45; C32 -2.40 -1.77 3.88; H33 -2.72 -1.16 4.74; C34 -3.19 -1.30 2.65; H35 -2.98 -0.25 2.41; H36 -2.87 -1.98 1.80; H37 -4.26 -1.43 2.81; N38 -0.98 -1.45 3.67; C39 -0.25 -2.27 2.96; H40 -0.63 -3.19 2.51; C41 1.12 -1.89 2.82; H42 1.83 -2.51 2.28; N43 1.45 -0.78 3.44; C44 2.80 -0.19 3.24; H45 2.67 0.52 2.40; C46 3.85 -1.22 2.85; H47 4.83 -0.73 2.75; H48 3.64 -1.70 1.86; H49 3.93 -2.04 3.58; C50 3.26 0.62 4.45; H51 3.54 -0.03 5.29; H52 4.14 1.21 4.17; H53 2.47 1.31 4.79; I(l) -0.02 1.86 2.55; I(l) 0.40 -5.89 2.37; I(l) 6.80 1.46 2.47"}, "notes": ["Co(iPr-dad)2* is bound differently on the clean face (H to 1 Co; N to 1 Si; C to 1 Co), so the two faces' values are of unlike states."], "doubts": ["Some of these results are doubtful; see the notes after them."], "notes_on_the_results": {"doubts": ["Co(iPr-dad)2* has a moment, but r²SCAN+rVV10 would make the whole slab a magnet. So that method ran without spin, and its energy includes rev-vdW-DF2's change with spin, of -0.00 eV.", "Co(iPr-dad)2* on the clean face has a moment, but r²SCAN+rVV10 would make the whole slab a magnet. So that method ran without spin, and its energy includes rev-vdW-DF2's change with spin, of -0.00 eV."]}, "run_times": ["a search for a fragment's layers with the learned potential PET-MAD (144 atoms): 2,284 s on 16 vCPUs (AMD EPYC).", "anneals by molecular dynamics, and relaxations with a learned potential, and not DFT (134 atoms): 41 s on one shared H100.", "relaxations with a learned potential, and not DFT, 2 runs (134 to 187 atoms): 2 to 3 s each on one shared H100.", "rev-vdW-DF2 relaxation of a slab in our DFT code, 9 runs (134 to 187 atoms): 81 to 4,757 s each on 16 vCPUs (AMD EPYC, Intel Xeon).", "rev-vdW-DF2 single point on a slab in our DFT code, with a search for lower electronic states, 5 runs (134 to 187 atoms): 66 to 3,035 s each on 16 vCPUs (AMD EPYC, Intel Xeon).", "a search for a fragment's poses with the learned potential PET-MAD (181 atoms): 3,180 s on 16 vCPUs (Intel Xeon).", "a search for a fragment's poses among spectators with the learned potential PET-MAD (187 atoms): 895 s on 16 vCPUs (AMD EPYC).", "r²SCAN+rVV10 single point on a slab in our DFT code, with a search for lower electronic states, 2 runs (134 to 187 atoms): 669 to 782 s each on 16 vCPUs (Intel Xeon).", "optB88-vdW single point on a slab in our DFT code, with a search for lower electronic states, 2 runs (134 to 187 atoms): 69 to 4,483 s each on 16 vCPUs (AMD EPYC).", "RPBE single point on a slab in our DFT code, with a search for lower electronic states, 2 runs (134 to 187 atoms): 53 to 1,790 s each on 16 vCPUs (AMD EPYC, Intel Xeon).", "rev-vdW-DF2 force constants of an adsorbate by finite differences in our DFT code, 9 runs (187 atoms): 1,997 to 5,119 s each on 16 vCPUs (AMD EPYC, Intel Xeon)."]}